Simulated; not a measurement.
{"formula": "NpO2Cl", "space_group": "P2_1/m", "property": "magnetic ground state among collinear orders", "method": {"name": "r²SCAN+rVV10", "program": "dft", "known_error": "On compounds of Ce, Yb and the actinides in our tests, it told rightly whether a magnet has a net moment or is an antiferromagnet in 29 of 41, and gave moments to 30 of 43 that have no magnetic order."}, "notes": ["The moments are spins alone, and a site's is that within a sphere whose radius is about 0.4 of its atom's shortest bond.", "The values with spin–orbit coupling rest on a further run, with no atom moved and the spins started along c. All the others leave it out. A small change in an actinide's spin doesn't show that the coupling matters little.", "A partly filled 5f shell has several states in r²SCAN, and a calculation can end in one that is up to 0.1 eV per atom above the lowest, with another gap and another ranking of the magnetic orders. An order of the 5f electrons can distort a crystal far more here than it really does: in our tests it strained a cubic one by 3.5%.", "The moments on neptunium are the spins alone, without the orbital moment, which opposes the spin and is usually as large or larger. The real moments on neptunium, and their order, may be quite different, or they may vanish.", "r²SCAN puts the filled 5f levels of neptunium too high and the empty ones too low, so the real gap may be much wider than r²SCAN's, as it was by 1.5 to 2 eV in our tests of three dioxides.", "With spin–orbit coupling a gap in r²SCAN+rVV10 is usually too narrow, so it needn't be nearer the real one than the gap without."], "caution": "Some of these results are doubtful; see the notes after them.", "structure": {"cell": {"a": 4.084, "b": 3.9, "c": 9.608, "beta": 101.81}, "sites": [["Np", "2e", 0.0514, 0.25, 0.1704], ["O", "2e", 0.0105, 0.25, 0.9236], ["O", "2e", 0.558, 0.25, 0.1725], ["Cl", "2e", 0.8058, 0.25, 0.6196]], "relaxed_in": "r²SCAN+rVV10", "starting_structure": "a guess, made by putting other elements into a known structure and scaling its cell"}, "values": {"magnetic_order": "antiferromagnetic", "kind_of_order_is_decided_in_this_method": true, "net_moment_μB_per_formula_unit": 0.0, "site_moments_μB": {"Np": [1.75, -1.75]}, "with_spin_orbit": {"sizes_of_spin_moments_μB": {"Np": 1.6}}, "without_it_on_the_same_k_points": {"sizes_of_spin_moments_μB": {"Np": 1.75}}, "list_of_orders_from_another_structure_or_filling": [{"order": "the ground state's order (spins opposed in half of the Np–Np pairs at 3.74 Å, all at 3.91 Å, all at 4.08 Å and half at 6.83 Å)", "energy_meV_per_magnetic_atom": -240}, {"order": "spins opposed in all of the Np–Np pairs at 3.74 Å, none at 3.91 Å, all at 4.08 Å and half at 6.83 Å", "energy_meV_per_magnetic_atom": -234}, {"order": "spins opposed in none of the Np–Np pairs at 3.74 Å, none at 3.91 Å, all at 4.08 Å and half at 6.83 Å", "energy_meV_per_magnetic_atom": -230}, {"order": "spins opposed in half of the Np–Np pairs at 3.74 Å, all at 3.91 Å, none at 4.08 Å and half at 6.83 Å", "energy_meV_per_magnetic_atom": -13.3}, {"order": "parallel spins", "energy_meV_per_magnetic_atom": 0}]}, "ground_state": {"method": "r²SCAN+rVV10", "program": "dft", "energy_above_hull_meV_per_atom": 36}, "notes_on_the_results": {"notes": ["By their coarse meshes of k-points, the list's energies can be several meV off.", "The crystal's relaxation began in space group Cmcm with 8 atoms in the primitive cell, and didn't keep that symmetry.", "Spins are opposed in half of the Np–Np pairs at 3.76 Å and in all at 3.90 Å. The spins form alternating (−1 1 2) layers, 2.6 Å apart. The pairs that O bridges at over 140° are Np–O–Np at 4.08 Å (179°), all opposed.", "This is the lowest state found from 14 collinear starts. The list's distances and energies, per Np, are from rougher runs with fewer k-points, on the structure to which parallel spins first relaxed. With the two compared states relaxed and with the full k-points, this state lies 19.6 meV per Np below parallel spins. The list leaves out further states, from −10.0 up. In the list, the state at 0 is a metal.", "Parallel spins gain 243 meV per Np by a distortion that changes the crystal's symmetry, to which an opposed order led, and the comparison allows for that. Much of that gain may come from another filling of the f orbitals, and not from the atoms' moves.", "The list is from before parallel spins gained 243 meV per Np, so its differences hold much of that gain, and aren't couplings of the spins."]}}